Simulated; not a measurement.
{"formula": "Cu3InO6", "space_group": "Cmmm", "property": "Raman spectrum", "method": {"name": "harmonic modes at Γ, from force constants by displacements in r²SCAN", "program": "The DFT code, with our own scripts for the modes and their symmetries", "known_error": "In our tests on 11 magnets with a gap, ten of them with a U, half of 62 measured Raman lines were met within 1.2%, and nine in ten within 3.8%."}, "notes": ["Only a few kinds of bond are examined in naming a mode's motion, so it may also stretch others.", "Scattering by magnons is left out.", "The remaining notes are on the crystal's structure and ground state.", "r²SCAN can choose the wrong magnetic order, or give one to a crystal that really has none."], "caution": "The crystal's structure or ground state is in some doubt; see the notes after the results.", "structure": {"cell": {"a": 6.859, "b": 9.628, "c": 3.141}, "sites": [["Cu", "2a", 0, 0, 0], ["Cu", "4f", 0.25, 0.25, 0.5], ["In", "2b", 0.5, 0, 0], ["O", "4j", 0, 0.3475, 0.5], ["O", "8p", 0.1938, 0.1276, 0]], "relaxed_in": "r²SCAN", "starting_structure": "a calculated one from the Alexandria database"}, "values": {"lines_allowed_by_symmetry": 9, "strongest_line_cm-1": null, "strongest_line_percent_of_area": null, "strongest_line_efficiency_1e-9_per_cm_per_sr": null, "total_efficiency_1e-9_per_cm_per_sr": null, "lines": [{"frequency_cm-1": 246, "symmetry": "B1g", "kinetic_energy_and_motion": "O 100%"}, {"frequency_cm-1": 299, "symmetry": "B3g", "kinetic_energy_and_motion": "O 100%; stretches Cu–O"}, {"frequency_cm-1": 335, "symmetry": "B2g", "kinetic_energy_and_motion": "O 100%; stretches Cu–O"}, {"frequency_cm-1": 392, "symmetry": "Ag", "kinetic_energy_and_motion": "O 100%"}, {"frequency_cm-1": 414, "symmetry": "B3g", "kinetic_energy_and_motion": "O 100%"}, {"frequency_cm-1": 486, "symmetry": "B1g", "kinetic_energy_and_motion": "O 100%; stretches Cu–O"}, {"frequency_cm-1": 536, "symmetry": "Ag", "kinetic_energy_and_motion": "O 100%"}, {"frequency_cm-1": 642, "symmetry": "B1g", "kinetic_energy_and_motion": "O 100%; stretches Cu–O"}, {"frequency_cm-1": 673, "symmetry": "Ag", "kinetic_energy_and_motion": "O 100%; stretches Cu–O"}], "optical_modes_by_where_symmetry_allows_them": {"Raman": "3Ag + 3B1g + B2g + 2B3g", "infrared": "4B1u + 6B2u + 6B3u", "neither Raman nor infrared": "2Au"}}, "ground_state": {"method": "r²SCAN", "program": "dft", "energy_above_hull_meV_per_atom": 40, "magnetic_order": "antiferromagnetic"}, "notes_on_the_results": {"notes": ["The lines' areas aren't calculated. The DFT code gives a magnet's only in a GGA, and in PBEsol without a U this one has no gap, or almost none.", "A separate calculation of its harmonic spectrum, by frozen waves, found no imaginary mode at its own wavevectors.", "The remaining notes are on the crystal's structure and ground state.", "Without a U, the gap in r²SCAN of a compound with moments on an open d shell can be several times too narrow."]}, "run_times": {"this_property": ["r²SCAN finite-difference Γ-point phonons with their ground state (20 atoms, 192 k-points, spin-polarised): 10 min on 16 vCPUs (Intel Xeon).", "PBEsol single point (20 atoms, 48 k-points, spin-polarised): 18 s on 4 vCPUs (Intel Xeon).", "Together these used 2.8 vCPU-hours."]}}